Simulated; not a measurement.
{"formula": "Ta3WMn2", "space_group": "P4/mmm", "property": "optical response and colour of a metal", "method": {"name": "r²SCAN", "program": "dft", "known_error": "In our tests on 21 metals, its reflectance near 633 nm missed the measured one by 4 percentage points in the median, but by 19 to 28 in copper, TiN and AuAl₂, and in an earlier test by 38 in VN."}, "notes": ["The spectrum is that of independent particles, without local fields or spin–orbit coupling. The free electrons' damping isn't calculated, but taken as 0.1 eV. The transitions between bands are smeared by 0.1 eV, and their lifetimes, which would smooth peaks and dips, are left out.", "A reflectance is a flat surface's at normal incidence, and the colour is that of its mirror reflection in daylight. They and ε are means over polarisations. The film is free-standing and has that mean ε, and the sunlight is AM1.5G. The sphere is far smaller than the wavelength, and a value for a range is a mean over photon energy.", "The lowest plasmon is taken as the first energy at which ε₁ rises through zero with an ε₂ under 2, or under 5 if that zero is sharp. The strongest peak of energy loss can lie far higher. Over 8 eV ε₁ often grazes zero, so the plasmon can be many eV wide, and another zero could have counted. Its energy hasn't been tested against measurement."], "values": {"unscreened_plasma_energy_of_free_electrons_eV": 5.09, "least_unscreened_plasma_energy_over_polarisations_eV": 4.52, "polarisation_of_plasmon_and_onset": "across c", "lowest_plasmon_eV": 22.78, "interband_onset_eV": null, "reflectance_percent": {"450 nm": 57, "550 nm": 57, "633 nm": 57, "650 nm": 57}, "permittivity_at_633_nm": {"ε1": 8.1, "ε2": 31}, "interband_ε2": {"0.5 eV": 20, "0.75 eV": 32, "1 eV": 35, "1.25 eV": 31, "1.5 eV": 30, "2 eV": 30, "3 eV": 24, "5 eV": 17}, "colour_CIELAB": {"L*": 80, "a*": 0, "b*": 0, "C*": 1}, "sunlight_absorbed_by_an_opaque_piece_percent": 41, "daylight_through_a_10_nm_film_percent": 14, "width_of_hyperbolic_range_eV": 0.0, "absorption_of_a_small_sphere_in_water_um2_per_um3": {"400 to 700 nm": 9.0, "700 to 1350 nm": 3.8}, "mean_interband_ε2_from_800_to_2500_nm": 30}, "structure": {"cell": {"a": 3.107, "c": 9.389}, "sites": [["Ta", "1a", 0, 0, 0], ["Ta", "2g", 0, 0, 0.3224], ["W", "1d", 0.5, 0.5, 0.5], ["Mn", "2h", 0.5, 0.5, 0.1601]], "relaxed_in": "r²SCAN", "starting_structure": "a calculated one from the Alexandria database"}, "ground_state": {"method": "r²SCAN", "program": "dft", "energy_above_hull_meV_per_atom": 57, "magnetic_order": "none"}, "notes_on_the_results": {"notes": ["The free electrons' plasma energy is 5.09 eV (5.4 across c and 4.5 along c). The plasmon is given for light polarised across c, where the crystal conducts best. That polarisation's ε₁ first rises through zero at 0.73 eV, but with an ε₂ of 38 that is too damped to count as a plasmon. The lowest zero that is sharp, or has little loss, is the plasmon at 22.78 eV.", "Up to 8 eV, the mean ε₂ of the transitions between bands has local peaks of 35 at 1.0 eV and 19 at 4.8 eV. For light polarised across c, the ε₂ of the transitions between bands is already over 1 at 0.3 eV, the lowest energy that is looked at, so no onset is given. A clear window, in which it stays under 1 just above the plasmon, is looked for only where the plasmon lies under 5 eV.", "At 633 nm, depending on the polarisation, it reflects 56% across c and 59% along c, a contrast of 3 points.", "Between 0.5 and 5 eV, a small sphere of it in water absorbs with its most prominent peak at 4.24 eV, where its cross-section for each volume is 31 μm² per μm³ and ε is −0.22 + 14i for the polarisation that absorbs most. The sphere's plasmon needs ε₁ near −3.5 and a small ε₂.", "From 2.83 eV to 3.01 eV, ε₁ is negative for one polarisation and positive for another, and that is the widest of several such stretches. But to count as hyperbolic it has to be larger in size than ε₂ in both, and no such range is 0.05 eV wide. Within that stretch it comes nearest at 2.97 eV, where ε is −0.60 + 24i across c and 0.70 + 26i along c."]}, "run_times": {"this_property": ["r²SCAN single point with independent-particle optics (6 atoms, 726 k-points, 363-point k-mesh for the optics, 102 bands, k·p interpolation between the k-points): 68 s on 4 vCPUs (AMD EPYC)."]}}